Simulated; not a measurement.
{"formula": "SrBiS2F", "space_group": "P4/nmm", "property": "point defect", "of": {"defect": "F vacancy"}, "method": {"name": "HSE06 supercell at one k-point, with the atoms held where r²SCAN+rVV10 left them after a search in PBEsol, and corrected for its size", "program": "VASP 6.6.1, with our DFT code for the band gap and the permittivities, and pydefect 0.10.1 for the correction", "known_error": "Seven anion vacancies' levels were 0.5 eV from measured ones on average."}, "notes": ["Charges from +1 to −1 were calculated, in a supercell of 80 atoms whose images lie 11.4 Å apart. There, at one mean-value k-point, away from Γ, VASP relaxed five defect structures with PBEsol, and then, with r²SCAN+rVV10, the best at each charge that the defect held. A relaxation stops, often at its first step in the second functional, once it is predicted to gain under 4 meV more in the first or 8 meV in the second, and that gain is counted. One that runs out of steps may have up to 50 meV left. The size correction (after Kumagai and Oba) uses a static permittivity taken as 15 to over 200 by axis. In our DFT code's perturbation theory with r²SCAN a polar vibration is imaginary, at 76i cm⁻¹, so the crystal has no static permittivity of its own, and that vibration is taken as real and very soft.", "A shallow level's depth isn't the hybrid's own, since the model takes its mass and permittivity from the study in r²SCAN.", "The remaining notes are on the crystal's structure and ground state.", "The ground state's two gaps alone don't show whether spin–orbit coupling has inverted the bands.", "Without spin–orbit coupling, the gap in r²SCAN+rVV10 of a compound of Pb, Bi or Po can be far wider than the real one, as it is in PbTe and Bi₂Te₃.", "With spin–orbit coupling a gap in r²SCAN+rVV10 is usually too narrow, unless the bands are inverted, so it needn't be nearer the real one than the gap without."], "caution": "Some of these results are doubtful; see the notes after them.", "structure": {"origin_choice": 2, "cell": {"a": 4.03, "c": 13.905}, "sites": [["Sr", "2c", 0.25, 0.25, 0.1031], ["Bi", "2c", 0.25, 0.25, 0.6315], ["S", "2c", 0.25, 0.25, 0.3891], ["S", "2c", 0.25, 0.25, 0.81], ["F", "2a", 0.75, 0.25, 0]], "relaxed_in": "r²SCAN+rVV10", "starting_structure": "a measured one from the Crystallography Open Database"}, "values": {"host_band_gap_eV": 1.22, "stable_charges": [1, 0], "transition_levels": [{"charges": "+1/0", "above_valence_band_eV": 1.22, "below_conduction_band_eV": 0.0, "kind": "shallow donor"}]}, "ground_state": {"method": "r²SCAN+rVV10", "program": "our DFT code", "energy_above_hull_meV_per_atom": 0, "magnetic_order": "none"}, "notes_on_the_results": {"notes": ["By its imaginary polar vibration the perfect crystal would distort at 0 K, and these numbers are for the undistorted form.", "VASP then ran HSE06 on two of the defect's structures and on the perfect cell, with the atoms held. Those are the states that were stable in r²SCAN or might become so, and the hybrid hasn't tested any other charge. The valence-band top is the perfect cell's highest level, moved by r²SCAN's step from its k-point to the true top, and the gap of 1.2 eV is HSE06's by our DFT code. These values leave out spin–orbit coupling, which narrows the ground state's gap by 0.51 eV.", "As the Fermi level rises through the gap, the defect's charge goes from +1 to 0. (+1/0) is shallow: no deeper state of its electron was found, and a hydrogen-like model with a calculated band mass of 0.24 free-electron masses binds it by under 0.01 eV. No negative state was found to be stable in the gap.", "Counting from the valence-band top, the study from r²SCAN+rVV10's energies, in the same gap, has (+1/0) shallow, under 0.01 eV from the conduction-band bottom by a hydrogen-like model.", "At a charge of +1, its 4 nearest Sr (at first 2.47 Å away) move about 0.25 Å outwards, and its 4 nearest F (at first 2.85 Å away) move about 0.2 Å inwards.", "In HSE06 some of the charge is in a band at a charge of 0, so that state is left out.", "These further numbers aren't settled. A state at a charge of 0 isn't counted, since some of the charge is in a band. If it is counted, then by HSE06's own states, at +1 and 0, (+1/0) lies 0.37 eV inside the conduction band. The energy of so spread an electron depends on the cell. At its one k-point, the perfect crystal's lowest empty level lies 0.70 eV above the conduction-band bottom, and the electron gains up to 0.07 eV by exchange with itself."]}, "run_times": {"this_property": ["Our DFT code, r²SCAN single point, 2 runs (10 atoms): 7 s (36 k-points) and 11 s (243 k-points) on 4 vCPUs (AMD EPYC).", "Our DFT code, r²SCAN single point with band energies, 6 runs (10 atoms): from 6 s (36 k-points, bands at 8 k-points) to 10 s (147 k-points, bands at 4 k-points) on 4 vCPUs (AMD EPYC), summing to 48 s.", "Our DFT code, HSE06 single point with band energies (10 atoms, 98 k-points, bands at 1 k-point): 52 s on 16 vCPUs (AMD EPYC).", "Our DFT code, r²SCAN DFPT Γ-point phonons, permittivity and Born charges with their ground state (10 atoms, 128 k-points, 2,000-point k-mesh for the density and further k-points of its own for the field's response): 80 s on 16 vCPUs (AMD EPYC).", "pydefect, finite-size charge corrections, 6 runs: 3 to 4 s each on 4 vCPUs (AMD EPYC), summing to 21 s.", "Its runs, timed or not, include those on the perfect crystal, and the semilocal search for the defect's structures."]}}